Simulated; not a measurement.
{"formula": "HfB12", "space_group": "Fm-3m", "property": "phonon spectrum", "method": {"name": "harmonic phonons by finite displacements in r²SCAN", "program": "The DFT code for the forces and phonopy 4.13 for the interpolation, with our own scripts for the force constants and sums", "known_error": "In our tests on crystals that r²SCAN makes metals without moments, the entropy at 298 K was typically 2% from the measured one and at worst 13% too low (13 crystals), the highest optical frequency at Γ, without any longitudinal shift, typically 4% and at worst 14% (14), and the zone's boundary wasn't tested."}, "notes": ["The force constants are from frozen waves at 6 distinct wavevectors, on a superlattice that is at least 14 Å across.", "The electrons are smeared by 0.15 eV, which weakens any anomaly that comes from the Fermi surface.", "The sums over the modes are given whether or not the crystal survives to each temperature, and leave out anharmonicity, thermal expansion and the electrons' part.", "The k-points can move a metal's low modes far: in our tests a denser mesh raised one by half in one metal, and made a large imaginary one real in another.", "An instability that the Fermi surface causes between the calculated wavevectors could be missed, as could a weak one to a uniform strain.", "The Debye temperature is that of a Debye spectrum with the same mean frequency, and can lie far from the usual one, which rests on the sound waves.", "The dispersion's lines are in the reciprocal axes of the conventional cell, and run from Γ up to the wave that doubles the primitive cell. A point with * is interpolated, which is least sure for the lowest branches, and can make a real mode imaginary.", "The values leave out spin–orbit coupling."], "values": {"has_imaginary_modes": false, "highest_frequency_cm-1": 1112, "optical_frequencies_at_gamma_cm-1": [162, 162, 162, 183, 183, 183, 487, 487, 487, 510, 510, 537, 652, 652, 685, 685, 685, 708, 708, 708, 742, 742, 742, 819, 819, 819, 872, 872, 872, 1001, 1039, 1039, 1108, 1112, 1112, 1112], "frequencies_at_zone_boundary_cm-1": {"L": [50, 91, 91, 198, 198, 260, 326, 326, 418, 418, 432, 447, 447, 472, 485, 578, 578, 622, 671, 671, 694, 703, 720, 720, 751, 751, 843, 866, 866, 901, 907, 907, 1002, 1044, 1044, 1068, 1068, 1075, 1077], "X": [62, 87, 87, 253, 338, 338, 340, 340, 351, 359, 422, 422, 467, 504, 520, 535, 535, 575, 638, 641, 696, 696, 740, 740, 788, 800, 818, 842, 865, 865, 949, 949, 989, 1034, 1044, 1068, 1068, 1077, 1079]}, "dispersion_cm-1": {"(ζ, 0, 0)": {"ζ = 0": [0, 0, 0, 162, 162, 162, 183, 183, 183, 487, 487, 487, 510, 510, 537, 652, 652, 685, 685, 685, 708, 708, 708, 742, 742, 742, 819, 819, 819, 872, 872, 872, 1001, 1039, 1039, 1108, 1112, 1112, 1112], "ζ = 1/2": [81, 90, 90, 210, 232, 232, 294, 294, 300, 408, 439, 439, 456, 536, 553, 575, 599, 621, 621, 689, 691, 691, 748, 748, 765, 792, 816, 843, 850, 850, 906, 906, 997, 1033, 1039, 1089, 1089, 1089, 1095], "ζ = 1": [62, 87, 87, 253, 338, 338, 340, 340, 351, 359, 422, 422, 467, 504, 520, 535, 535, 575, 638, 641, 696, 696, 740, 740, 788, 800, 818, 842, 865, 865, 949, 949, 989, 1034, 1044, 1068, 1068, 1077, 1079]}, "(ζ, ζ, 0)": {"ζ = 0": [0, 0, 0, 162, 162, 162, 183, 183, 183, 487, 487, 487, 510, 510, 537, 652, 652, 685, 685, 685, 708, 708, 708, 742, 742, 742, 819, 819, 819, 872, 872, 872, 1001, 1039, 1039, 1108, 1112, 1112, 1112], "ζ = 1/2": [66, 89, 92, 185, 258, 283, 305, 313, 361, 384, 444, 447, 456, 471, 557, 574, 578, 611, 672, 675, 683, 687, 693, 730, 763, 786, 825, 849, 872, 888, 907, 923, 999, 1039, 1044, 1071, 1078, 1079, 1080], "ζ = 1": [62, 87, 87, 253, 338, 338, 340, 340, 351, 359, 422, 422, 467, 504, 520, 535, 535, 575, 638, 641, 696, 696, 740, 740, 788, 800, 818, 842, 865, 865, 949, 949, 989, 1034, 1044, 1068, 1068, 1077, 1079]}, "(ζ, ζ, ζ)": {"ζ = 0": [0, 0, 0, 162, 162, 162, 183, 183, 183, 487, 487, 487, 510, 510, 537, 652, 652, 685, 685, 685, 708, 708, 708, 742, 742, 742, 819, 819, 819, 872, 872, 872, 1001, 1039, 1039, 1108, 1112, 1112, 1112], "ζ = 1/4*": [83, 83, 83, 177, 177, 217, 266, 266, 312, 422, 422, 473, 502, 541, 541, 562, 562, 690, 690, 694, 697, 701, 714, 714, 751, 751, 835, 852, 852, 880, 880, 884, 1001, 1036, 1036, 1092, 1094, 1095, 1095], "ζ = 1/2": [50, 91, 91, 198, 198, 260, 326, 326, 418, 418, 432, 447, 447, 472, 485, 578, 578, 622, 671, 671, 694, 703, 720, 720, 751, 751, 843, 866, 866, 901, 907, 907, 1002, 1044, 1044, 1068, 1068, 1075, 1077]}}, "density_of_states": {"bin_width_cm-1": 100, "percent_of_modes": [8, 2, 6, 10, 10, 9, 13, 9, 12, 7, 15, 0]}, "mean_frequency_cm-1": 636, "mean_frequency_by_element_cm-1": {"Hf": 83, "B": 682}, "debye_temperature_of_the_mean_frequency_K": 1221, "widest_gap_cm-1": 69, "branch_groups": [{"branches": 3, "range_cm-1": [0, 93], "kinetic_energy_percent": {"Hf": 98}}, {"branches": 29, "range_cm-1": [162, 952], "kinetic_energy_percent": {"B": 100}}, {"branches": 1, "range_cm-1": [989, 1002], "kinetic_energy_percent": {"B": 100}}, {"branches": 6, "range_cm-1": [1032, 1112], "kinetic_energy_percent": {"B": 100}}], "zero_point_energy_meV_per_atom": 118.4, "vibrational_free_energy_meV_per_atom": {"50 K": 118, "100 K": 117, "200 K": 113, "298 K": 105, "600 K": 55, "1000 K": -59}, "vibrational_entropy_J_per_K_mol_atoms": {"50 K": 0.7, "100 K": 2.2, "200 K": 5.9, "298 K": 10.0, "600 K": 21.6, "1000 K": 32.7}, "isochoric_heat_capacity_J_per_K_mol_atoms": {"50 K": 1.4, "100 K": 3.2, "200 K": 8.0, "298 K": 12.6, "600 K": 20.1, "1000 K": 23.0}, "isochoric_specific_heat_at_298_K_J_per_g_K": 0.532, "mean_on_site_force_constant_N_per_m": {"Hf": 79, "B": 342}, "rms_displacement_along_one_axis_at_298_K_Å": {"Hf": 0.08, "B": 0.064}, "rms_displacement_along_one_axis_at_0_K_Å": {"Hf": 0.034, "B": 0.053}}, "structure": {"cell": {"a": 7.373}, "sites": [["Hf", "4a", 0, 0, 0], ["B", "48i", 0.5, 0.1698, 0.1698]], "relaxed_in": "r²SCAN", "starting_structure": "a calculated one from the Materials Project"}, "ground_state": {"method": "r²SCAN", "program": "dft", "energy_above_hull_meV_per_atom": 52, "magnetic_order": "none"}, "notes_on_the_results": {"notes": ["The zone's boundary is listed only where a wave doubles the cell. The softest mode there has 100% of its kinetic energy on Hf, and moves the atoms mostly along the wavevector. Hf moves furthest."]}, "run_times": {"this_property": ["r²SCAN single point (13 atoms, 1,024 k-points): 12 s on 4 vCPUs (AMD EPYC).", "r²SCAN single point, 25 runs: from 26 s (13 atoms, 1,024 k-points) to 2.5 min (52 atoms, 256 k-points) on 16 vCPUs (AMD EPYC), summing to 38 min.", "phonopy, phonon spectrum and thermal properties from given force constants (13 atoms): 2 s on 4 vCPUs (AMD EPYC).", "phonopy, phonon density of states from given force constants (13 atoms): 3 s on 4 vCPUs (AMD EPYC).", "phonopy, phonon dispersion from given force constants (13 atoms): 2 s on 4 vCPUs (AMD EPYC).", "Together these used 10 vCPU-hours."]}}